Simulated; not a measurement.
{"formula": "NiRhF4", "space_group": "P-1", "property": "band gap", "method": {"name": "HSE06, without phonons or spin–orbit coupling", "program": "dft", "known_error": "In our tests on 44 magnetic insulators of 3d metals, HSE06 missed the measured gap, mostly an edge of absorption, by 0.7 eV on average, and was usually too wide."}, "notes": ["Whether the gap is direct is judged in the zone of the magnetic cell, which is twice as large as the crystal's primitive cell and folds its bands.", "Excitations within a partly filled d shell can absorb light far below this gap.", "An atomic sphere holds only a third to three quarters of a 4d or 5d ion's spin.", "The remaining notes are on the crystal's structure and ground state.", "r²SCAN+U can choose the wrong magnetic order, or give one to a crystal that really has none."], "caution": "The crystal's structure or ground state is in some doubt; see the notes after the results.", "structure": {"cell": {"a": 4.379, "b": 5.163, "c": 6.696, "alpha": 75.42, "beta": 72.5, "gamma": 89.64}, "sites": [["Ni", "2i", 0.051, 0.3004, 0.3698], ["Rh", "2i", 0.3593, 0.1191, 0.865], ["F", "2i", 0.03, 0.8035, 0.8945], ["F", "2i", 0.1827, 0.376, 0.6098], ["F", "2i", 0.2941, 0.9647, 0.3862], ["F", "2i", 0.401, 0.5475, 0.1709]], "relaxed_in": "r²SCAN+U (U = 2.4 eV on Ni)", "starting_structure": "a calculated one from the Alexandria database"}, "values": {"band_gap_eV": 3.06, "gap_type": "indirect, but nearly direct", "least_direct_gap_eV": 3.08, "sizes_of_the_largest_moments_within_atomic_spheres_μB": {"Ni": 1.73, "Rh": 0.12}}, "ground_state": {"method": "r²SCAN+U", "program": "dft", "energy_above_hull_meV_per_atom": 149, "band_gap_eV": 1.23, "magnetic_order": "antiferromagnetic", "kind_of_order_is_decided_in_this_method": false}, "notes_on_the_results": {"notes": ["The remaining notes are on the crystal's structure and ground state.", "The crystal's relaxation began in space group C2/c with 12 atoms in the primitive cell, and didn't keep that symmetry.", "Against the structure on which the magnetic orders were first compared, the lowest one's relaxation strains the crystal by up to 8.1% and shifts atoms by up to 0.37 Å."]}, "run_times": {"this_property": ["HSE06 single point with band energies (24 atoms, 3×3×3 k-mesh, bands at 7 k-points, spin-polarised): 98 s on 16 vCPUs (AMD EPYC)."]}}